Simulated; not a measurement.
{"formula": "YBi2ScO6", "space_group": "R3", "property": "surface energy and band edges", "of": {"face": "(1 0 -1 4)", "terminations": ["half a plane of O, with 2 O at 1.02 Å beneath it as cut", "half a plane of O, with O at 0.11 Å and 2 O at 0.59 Å beneath it as cut"]}, "method": {"name": "r²SCAN on a slab", "program": "dft"}, "notes": ["The cut leaves half of one plane on each side, and a face that ends in a whole plane can have very different values.", "The cut breaks 8.1 Bi–O (2.23 to 2.63 Å), 5.0 Y–O (2.19 to 2.34 Å) and 3.0 Sc–O (2.20 Å) bonds per nm², for the two new faces together.", "The slab's two sides differ, so its energy and stress are their means, and any pair of numbers is in the order of the terminations.", "The slab is bare and stoichiometric. A learned potential (PET-OMat) chose its cut.", "The values leave out spin–orbit coupling.", "The remaining notes are on the crystal's structure and ground state.", "With spin–orbit coupling a gap in r²SCAN is usually too narrow, so it needn't be nearer the real one than the gap without."], "caution": "Some of these results are doubtful; see the notes after them.", "values": {"mean_surface_energy_J_per_m2": null, "ionisation_energy_eV": null, "electron_affinity_eV": null}, "structure": {"cell": {"a": 5.905, "c": 14.752}, "sites": [["Y", "3a", 0, 0, 0], ["Bi", "3a", 0, 0, 0.2152], ["Bi", "3a", 0, 0, 0.7145], ["Sc", "3a", 0, 0, 0.5038], ["O", "9b", 0.0225, 0.4264, 0.7781], ["O", "9b", 0.0486, 0.7603, 0.6078]], "relaxed_in": "r²SCAN", "starting_structure": "a calculated one from the Alexandria database", "slab": {"atoms": 120, "thickness_A": 17.9, "surface_cell": {"a": 8.41, "b": 11.81, "gamma": 90.0}}}, "ground_state": {"method": "r²SCAN", "program": "dft", "energy_above_hull_meV_per_atom": 65, "magnetic_order": "none"}, "notes_on_the_results": {"notes": ["As cut, the slab has an electric field inside, from a polar cut or from charge that passes between its sides, and it wasn't relaxed. Another termination of this face needn't have one. Such a field tilts a slab's levels, and makes its energy depend on its thickness. So its figures are unreliable, and none is given as a value.", "The remaining notes are on the crystal's structure and ground state.", "Without spin–orbit coupling, a wide gap in r²SCAN of an oxide of Bi is typically within about 10% of the measured edge of absorption."], "on_the_method": {"known_error": "None applies, since it gives no value."}}, "run_times": {"this_property": ["The learned potential PET-OMat, first guess at the structure, which DFT may not use (10 atoms): 11 s on 4 vCPUs (Intel Xeon).", "The learned potential PET-OMat, screening and relaxations of candidate slabs, 6 runs (at most 128 atoms): from 82 s (1 face) to 8.0 min (14 faces) on 16 vCPUs, summing to 21 min.", "r²SCAN single point, 26 runs: from 9 s (20 atoms, 54 k-points) to 6.4 min (120 atoms, 35 k-points, cell with vacuum) on 16 vCPUs (AMD EPYC), summing to 37 min.", "r²SCAN single point, 6 runs (10 atoms): from 8 s (80 k-points) to 15 s (108 k-points) on 4 vCPUs (AMD EPYC), summing to 61 s.", "r²SCAN relaxation in a fixed cell, 2 runs (6 k-points, cell with vacuum): 30 s (40 atoms, 9 steps) and 39 s (60 atoms, 7 steps) on 16 vCPUs (AMD EPYC).", "r²SCAN single point with band energies (60 atoms, 12 k-points, bands at 29 k-points, cell with vacuum): 85 s on 16 vCPUs (AMD EPYC).", "r²SCAN single point with band energies, 2 runs (10 atoms, bands at 1 k-point): 4 s (50 k-points) and 4 s (4×4×4 k-mesh) on 4 vCPUs (AMD EPYC).", "HSE06 single point with band energies (10 atoms, 50 k-points, bands at 2 k-points): 20 s on 16 vCPUs (AMD EPYC).", "HSE06 single point (40 atoms, 6 k-points, cell with vacuum): 2.5 min on 16 vCPUs (AMD EPYC).", "Together these used 17 vCPU-hours.", "These runs were for 8 cuts of its faces together."]}}